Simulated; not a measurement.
{"formula": "Zr6CoAu2", "space_group": "P-62m", "property": "relaxed structure and formation energy", "method": {"name": "r²SCAN", "program": "our DFT code", "known_error": "On alloys and other crystals with few anions or none in our tests, it missed measured formation enthalpies by 0.05 eV per atom and volumes by 1.5% on average. Its competing phases and elements may have used any of our builds. Put on one zero, their energies agreed within 0.13 meV per atom in nine of ten, but about one magnetic run in fifty ended in another state."}, "notes": ["A learned potential took the relaxation's first steps, and DFT finished it. No distortion of lower symmetry was looked for, except any that an order of spins or orbitals brings, so the crystal may be unstable against one.", "The values with spin–orbit coupling rest on a further run, with no atom moved. All the others leave it out. In our tests on six compounds, our DFT code and VASP differed by 0.01 eV per atom on average in the coupling's effect on the formation energy.", "The hull is built from a list of measured and predicted phases of these elements, in the same method. Most of those were relaxed by a learned potential and then loosely by DFT, which in a few left the potential's cell as it was.", "In our tests the cohesive energies of 22 transition metals missed by 0.4 eV per atom on average, and a compound carries its elements' errors in proportion.", "The states at the Fermi level are averaged over about 0.1 eV.", "A label such as Zr1 counts that element's sites, in the structure's order.", "The formation energy is relative to ω-Zr (lower in r²SCAN than its usual form), ferromagnetic fcc Co (lower in r²SCAN than its usual form) and fcc Au.", "Our list of phases has no other structure of this formula, so none was compared.", "r²SCAN puts the magnetic metals Cr, Fe and Co too low in energy beside many of their compounds, so one that has been made can seem unstable, most of all where that element is among its competing phases. In our tests, the formation energies of CoSb, Co₂P, Zr₂Co, HfCo₂, FeGe, FeSi and Cr₃Si lay about 0.1 to 0.2 eV per atom above measured ones, but those of Pt's alloys with Cr or Fe (CrPt₃, FePt, FePt₃ and Fe₃Pt) lay about as far below."], "structure": {"cell": {"a": 7.88, "c": 3.382}, "sites": [["Zr", "3f", 0.4015, 0, 0], ["Zr", "3g", 0.7599, 0, 0.5], ["Co", "1a", 0, 0, 0], ["Au", "2d", "1/3", "2/3", 0.5]], "relaxed_in": "r²SCAN", "before_relaxation": {"source": "a calculated one from the Alexandria database", "space_group": "P-62m", "cell": {"a": 7.947, "c": 3.36}, "sites": [["Zr", "3f", 0.3982, 0, 0], ["Zr", "3g", 0.7577, 0, 0.5], ["Co", "1a", 0, 0, 0], ["Au", "2d", "1/3", "2/3", 0.5]]}}, "values": {"formation_energy_eV_per_atom": -0.339, "energy_above_hull_meV_per_atom": 49, "cohesive_energy_eV_per_atom": 5.42, "band_gap_eV": 0.0, "states_at_fermi_level_per_eV_per_atom": 1.29, "unenhanced_sommerfeld_coefficient_mJ_per_K2_per_mol_of_atoms": 3.04, "density_g_per_cm3": 9.13, "volume_Å3_per_atom": 20.21, "magnetic_order": "none", "formation_energy_with_spin_orbit_eV_per_atom": -0.365, "band_gap_with_spin_orbit_eV": 0.0, "states_at_fermi_level_with_spin_orbit_per_eV_per_atom": 1.22, "dimensions_of_bonding": 3, "is_polar": false, "nearest_neighbours_Å": {"Zr–Co": 2.54, "Zr–Au": 2.94}, "neighbours": {"Zr1": "4 Au at 2.94 Å, 1 Co at 3.16 Å and 8 Zr (4 at 3.23, 2 at 3.29 and 2 at 3.38 Å)", "Zr2": "2 Co at 2.54 Å (84° apart), 2 Au at 3.06 Å and 10 Zr at 3.23 to 3.38 Å", "Co": "9 Zr (6 at 2.54 and 3 at 3.16 Å)", "Au": "9 Zr (6 at 2.94 and 3 at 3.06 Å) and 2 Au at 3.38 Å"}, "shortest_distances_of_other_pairs_Å": {"Co–Co": 3.38}, "lowest_mixture_of_other_formulas": [{"formula": "Zr3Au", "space_group": "Pm-3n", "share_of_atoms": 0.444, "formation_energy_eV_per_atom": -0.375, "structure_is_from": "the Materials Project"}, {"formula": "Zr2Au", "space_group": "I4/mmm", "share_of_atoms": 0.333, "formation_energy_eV_per_atom": -0.452, "structure_is_from": "the Materials Project"}, {"formula": "ZrCo", "space_group": "Pm-3m", "share_of_atoms": 0.222, "formation_energy_eV_per_atom": -0.318, "structure_is_from": "the Materials Project"}], "energy_above_that_mixture_meV_per_atom": 49}, "notes_on_the_results": {"notes": ["No lower state came from starting with parallel or opposed spins. The first, coarse run had moments, which died in the relaxation."]}, "run_times": {"relaxation_and_ground_state": ["The learned potential PET-OMat, first guess at the structure, which DFT may not use (9 atoms): 9 s on 4 vCPUs (AMD EPYC).", "Our DFT code, r²SCAN single point, 10 runs (9 atoms): from 11 s (275 k-points, light settings) to 48 s (275 k-points, spin-polarised, light settings) on 4 vCPUs (AMD EPYC), summing to 4.1 min.", "Our DFT code, r²SCAN single point, 7 runs (18 atoms, spin-polarised, light settings): from 19 s (150 k-points) to 57 s (198 k-points) on 16 vCPUs (AMD EPYC), summing to 4.6 min.", "Our DFT code, r²SCAN relaxation, 2 runs (9 atoms, 275 k-points, spin-polarised, 5 steps): 19 to 26 s each on 16 vCPUs (AMD EPYC).", "Our DFT code, r²SCAN single point with band energies (9 atoms, 300 k-points, bands at 140 k-points): 12 s on 16 vCPUs (AMD EPYC).", "Our DFT code, r²SCAN single point with density of states (9 atoms, 144 k-points, 1,152-point k-mesh for the density of states): 17 s on 4 vCPUs (AMD EPYC).", "Our DFT code, r²SCAN+SOC single point with density of states (9 atoms, 144 k-points, 1,152-point k-mesh for the density of states): 27 s on 16 vCPUs (AMD EPYC).", "Together these used 1.9 vCPU-hours."]}}